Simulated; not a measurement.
{"formula": "Rb3AgHg2Cl9", "space_group": "P-3m1", "property": "magnetic ground state among collinear orders", "method": {"name": "r²SCAN+rVV10", "program": "dft", "known_error": "On oxides and halides that come out as metals without a U in our tests, it told rightly whether a magnet has a net moment or is an antiferromagnet in 25 of 44, and gave moments to 32 of 38 that have no magnetic order. Its competing phases and elements may have used any of our builds. Put on one zero, their energies agreed within 0.13 meV per atom in nine of ten, but about one magnetic run in fifty ended in another state."}, "notes": ["The values leave out spin–orbit coupling.", "By the formula's charges, there are holes on its Ag, its Hg or its anions, which r²SCAN+rVV10 may spread too far. So the real crystal may have moments or a gap, as most other salts with such holes do in our calculations."], "structure": {"cell": {"a": 7.323, "c": 8.973}, "sites": [["Rb", "1a", 0, 0, 0], ["Rb", "2d", "1/3", "2/3", 0.3365], ["Ag", "1b", 0, 0, 0.5], ["Hg", "2d", "1/3", "2/3", 0.8269], ["Cl", "3e", 0.5, 0, 0], ["Cl", "6i", 0.1648, 0.8352, 0.6647]], "relaxed_in": "r²SCAN+rVV10", "starting_structure": "a calculated one from the Alexandria database"}, "values": {"magnetic_order": "none", "kind_of_order_is_decided_in_this_method": true, "net_moment_μB_per_formula_unit": 0.0}, "ground_state": {"method": "r²SCAN+rVV10", "program": "dft", "energy_above_hull_meV_per_atom": 38}, "notes_on_the_results": {"notes": ["No lower state came from starting with parallel or opposed spins.", "The ground state's Fermi level lies about 0.3 eV below a gap of about 0.3 eV, with 1 hole between them for every 15 atoms."]}}